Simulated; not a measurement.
{"formula": "Na2Li2CoTeO6", "space_group": "C2", "property": "altermagnetism and spin splitting", "method": {"name": "r²SCAN+U (U = 2.3 eV on Co)", "program": "dft", "known_error": "Its classing of a given order agreed with a second analysis for all 137 antiferromagnets in our tests, so it is as sure as the calculated order and structure."}, "notes": ["These values belong to the calculated collinear order, which may well not be the real one, and another order would have others.", "The values leave out spin–orbit coupling.", "The remaining notes are on the crystal's structure and ground state.", "In our tests on oxides, the gap in r²SCAN with a U missed measured ones by 0.5 eV on average, and was about as often too wide as too narrow.", "r²SCAN+U can choose the wrong magnetic order, or give one to a crystal that really has none."], "caution": "The crystal's structure or ground state is in some doubt; see the notes after the results.", "values": {"is_altermagnet": false, "largest_spin_moment_within_a_sphere_μB": 2.6}, "structure": {"cell": {"a": 5.311, "b": 9.178, "c": 5.392, "beta": 107.07}, "sites": [["Na", "2a", 0, 0, 0], ["Na", "2a", 0, 0.3155, 0], ["Li", "2a", 0, 0.642, 0], ["Li", "2b", 0, 0.172, 0.5], ["Co", "2b", 0, 0.837, 0.5], ["Te", "2b", 0, 0.5046, 0.5], ["O", "4c", 0.2029, 0.6569, 0.7219], ["O", "4c", 0.2207, 0.3515, 0.7011], ["O", "4c", 0.2359, 0.5063, 0.2854]], "relaxed_in": "r²SCAN+U (U = 2.3 eV on Co)", "starting_structure": "a calculated one from the Open Quantum Materials Database"}, "ground_state": {"method": "r²SCAN+U", "program": "dft", "energy_above_hull_meV_per_atom": 1, "magnetic_order": "antiferromagnetic", "kind_of_order_is_decided_in_this_method": false}, "notes_on_the_results": {"notes": ["In the calculated order, spins are opposed in 2/3 of the Co–Co pairs at 5.31 Å and in none at 5.39 Å. The real crystal's pattern can be another.", "It isn't an altermagnet, since a translation takes one spin's atoms to the other's, which makes the two spins' bands the same at every k-point. None of the orders that were searched is one.", "The remaining notes are on the crystal's structure and ground state.", "The magnetic order is undecided, since the lowest states are too close to rank with confidence.", "The gap depends on the order: in r²SCAN+U and on the same k-points, another state, with a net moment of 3.0 μB per formula unit, has a gap that is 0.11 eV narrower."]}}